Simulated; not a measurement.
{"formula": "Ni2ZrSi", "space_group": "P6_3/mmc", "property": "Bader charges", "method": {"name": "r²SCAN, with Bader's analysis of the density", "program": "our DFT code", "known_error": "In our tests on over 100 crystals, our DFT code's and VASP's mean charges of an element differed by 0.01 e in the median, and by about 0.3 e at most, in perchlorates, where our DFT code's match a calculation with all the electrons."}, "notes": ["A Bader charge is not an oxidation state: in a salt it's usually smaller, and in an alloy it also counts how the atoms share the space.", "Our own script averages the atoms' charges, and gives any maximum of the density on a bond between two like atoms of a non-metal or metalloid to those atoms.", "Electrons between the atoms, as in an electride, count as an atom's unless the density has a maximum there."], "caution": "The crystal's structure or ground state is in some doubt; see the notes after the results.", "structure": {"cell": {"a": 3.948, "c": 8.135}, "sites": [["Ni", "4f", "1/3", "2/3", 0.58], ["Zr", "2c", "1/3", "2/3", 0.25], ["Si", "2a", 0, 0, 0]], "relaxed_in": "r²SCAN", "starting_structure": "a calculated one from the Alexandria database"}, "values": {"mean_charges_e": {"Ni": -0.81, "Zr": 1.7, "Si": -0.08}, "mean_basin_volumes_Å3": {"Ni": 13.7, "Zr": 12.9, "Si": 14.5}}, "ground_state": {"method": "r²SCAN", "program": "our DFT code", "energy_above_hull_meV_per_atom": 44, "magnetic_order": "ferromagnetic", "kind_of_order_is_decided_in_this_method": false}, "notes_on_the_results": {"notes": ["The remaining notes are on the crystal's structure and ground state.", "The magnetic order is undecided, since the lowest states are too close to rank with confidence. DFT often gives a metal weak moments that the real one lacks, so this one's may not be real."]}, "run_times": {"this_property": ["Our DFT code, r²SCAN single point with Bader charges (8 atoms, 1,014 k-points, spin-polarised): 92 s on 4 vCPUs (AMD EPYC)."]}}